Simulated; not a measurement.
{"step": "Al(CH3)2Cl* + CuI* → Al(CH3)2ClI* + Cu*", "face": "η₂-CuAl(001)", "about": "Part of a network of reactions for the thermal atomic layer deposition of CuAl on itself. The slab was cut from the crystal at rev-vdW-DF2's lattice (a = 12.064, b = 4.085, c = 6.914 Å), and is 11.3 Å thick, with its lowest 70% of atoms held and Al and Cu outermost. That cell is monoclinic, with β = 124.9°. In rev-vdW-DF2 it had the lowest surface energy of 43 endings of 6 low-index faces that aren't polar, each in its smallest cell, at chemical potentials midway between those of the film's equilibria with its two neighbouring solids. In rev-vdW-DF2's tests of this slab with Cl, CO and an adatom, a finer k-mesh than the energies' moved an energy of adsorption by up to 0.02 eV (1.6%), a wider cell (where the site was the same) by 0.01 eV (1.1%), and more held layers by 0.05 eV (3.6%), where the percentages are of those energies' mean size. The film is taken to be this form of the crystal, though it may grow in another, or be amorphous.", "method": "Plane-wave PAW DFT in our DFT code. rev-vdW-DF2 made the structures and vibrations, from starts that learned potentials proposed, and r²SCAN+rVV10, optB88-vdW and RPBE are single points on those structures. optB88-vdW is close kin to rev-vdW-DF2, so their agreement shows little, and RPBE has no dispersion, so it binds large fragments too weakly. A star marks what is adsorbed. Each fragment is alone in its cell on a clean face, where a film that grows is crowded and rough. Energies are electronic, with no zero-point energy unless they say so. The slab is Al60Cu55, with its lowest 80 atoms held, in a cell of 1.23 nm² by 30 Å, with a dipole correction. Its k-mesh is 2×2 shifted for structures and 3×3 shifted for energies, which are extrapolated from a Gaussian smearing of 0.2 eV. Each energy had a search for lower electronic states. rev-vdW-DF2's also tested for a magnet, and the other methods have spin only where it found one. Wavenumbers are with the slab held still, so by the reduced mass the stretch of a bond to one of its atoms is too low, by up to about half where that atom is much the lighter. Reactants and products are each at their lowest found, and apart, from runs that aren't among those timed here. For a metal complex that any cycle doses, a whole silane, H2, O2, O3 and N2O, that is only among the forms in which it lands from the gas. Atoms count as bonded within 1.22 times the sum of their covalent radii plus 0.1 Å, and hollows of different stacking aren't told apart.", "search": "The learned potential PET-MAD began 36 scans and 80 guesses with the bonds half made, and refined the lowest. DFT tried 1 of the lowest paths, and a lower one may exist. Moves between sites and conformers are taken to be faster than the step. One calculator jumped between all these structures, which is the likely cause of any warning on its trajectory's energy.", "known_errors": ["Against 15 barriers of small molecules on Ru, Rh, Ir and NiAl, derived from measurements (three are those of functionals that match molecular beams, one of them RPBE), the mean absolute error was 0.41 eV (46% of the mean size) in rev-vdW-DF2, 0.50 (55%) in r²SCAN+rVV10, 0.35 (39%) in optB88-vdW and 0.16 (18%) in RPBE. On average rev-vdW-DF2 put the 7 from the gas 0.56 eV (77%) too low, the 5 splittings on the surface 0.29 eV (31%) too low and the 3 recombinations 0.28 eV (22%) too high. In rev-vdW-DF2, 29 differences between them of over 0.2 eV (0.87 on average) were 58% off, and 86% had the right sign. So rev-vdW-DF2 missed our pass mark (0.2 eV and 25%, with differences under 50% off and 85% right in sign). RPBE met it. Trends between faces are barely tested. No measured case had a halogen, a precursor or a large ligand, or was on Mo or a silicide.", "In all 26 whole reactions that were checked against tabulated enthalpies (of metal halides, carbonyls and RuO₄), all four methods put the way from the gaseous precursor to the film too far uphill, by a mean 1.6 to 1.9 eV a molecule (47% to 57% of the mean size). Their spread doesn't show this error, and how it's shared among the steps is unknown.", "A random 162 steps were searched again on PET-MAD alone, about three times as hard and from another seed. In rev-vdW-DF2 its top was over 0.1 eV lower (about 14% of a typical barrier) in 24, and that much higher in 11. Only 10 of the lower ones were converged saddles that lead to the products, and those were at most 0.5 eV lower.", "As a test of the program alone, VASP made r²SCAN+rVV10 single points on the same structures for 1099 steps of smaller fragments without spin. Its barriers differed from our DFT code's by a mean 0.004 eV (0.6% of their mean size), and by at most 0.03."], "outcome": "In DFT a rough band between a minimum of the reactants and one of the products showed no saddle above both, so the top is the highest minimum on it.", "top_above_the_reactants_eV": {"rev-vdW-DF2": 0.98, "r²SCAN+rVV10": 1.28, "optB88-vdW": 0.86, "RPBE": 1.04, "range": "0.42 eV, 40% of their mean size (0.42 eV without RPBE)"}, "reaction_energy_eV": {"rev-vdW-DF2": 0.66, "r²SCAN+rVV10": 0.96, "optB88-vdW": 0.53, "RPBE": 0.56, "range": "0.43 eV, 63% of their mean size (0.43 eV without RPBE)", "signs": "agree"}, "rates": {"about": "By transition-state theory, at kT/h over the highest in free energy of the top and the two sides, with no tunnelling, diffusion or count of equivalent paths. Where two fragments meet, a constant is per site, and is to be multiplied by both coverages. The adsorbate's atoms vibrate harmonically on a rigid slab, with imaginary modes and those under 50 cm⁻¹ raised to that, which understates the entropy of what is loosely bound.", "°C": [200, 300, 400], "forward": {"rev-vdW-DF2_zero_point_change_to_the_top_eV": -0.01, "rev-vdW-DF2_prefactor_over_the_top_at_300_°C_per_s": "1.3e+14", "log10_rate_constant_per_s": {"rev-vdW-DF2": [3.7, 5.6, 7.0], "r²SCAN+rVV10": [0.5, 3.0, 4.7], "optB88-vdW": [5.0, 6.7, 7.9], "RPBE": [3.0, 5.0, 6.5], "range": [4.5, 3.7, 3.2], "range_without_RPBE": [4.5, 3.7, 3.2]}}, "backward": {"rev-vdW-DF2_zero_point_change_to_the_top_eV": -0.02, "rev-vdW-DF2_prefactor_over_the_top_at_300_°C_per_s": "3.8e+13", "log10_rate_constant_per_s": {"rev-vdW-DF2": [10.4, 11.0, 11.5], "r²SCAN+rVV10": [10.3, 10.9, 11.4], "optB88-vdW": [10.2, 10.9, 11.4], "RPBE": [8.6, 9.6, 10.3], "range": [1.8, 1.4, 1.2], "range_without_RPBE": [0.2, 0.1, 0.1]}}}, "in_rev-vdW-DF2": {"apart": {"Al(CH3)2Cl*": "Al to 2 Al and 1 Cu; C to 1 Al; Cl to 1 Al", "CuI*": "Cu to 3 Al and 2 Cu; I to 1 Al", "Al(CH3)2ClI*": "Cl to 1 Al; I to 1 Al", "Cu*": "Cu to 3 Al and 2 Cu"}, "along_the_path": {"before": {"eV_against_the_top_on_the_structures_mesh": -0.3, "parting_Cu11–I12_Å": 2.53, "forming_Al1–I12_Å": 4.14, "bonded": "Al to 2 Al and 1 Cu; C to 1 Al; Cl to 1 Al; Cu to 2 Al and 2 Cu; I to 1 Al"}, "top": {"eV_against_the_top_on_the_structures_mesh": 0.0, "parting_Cu11–I12_Å": 4.36, "forming_Al1–I12_Å": 3.0, "bonded": "Al to 1 Cu; Cl to 1 Al; Cu to 2 Al and 2 Cu; I to 1 Al"}, "after": {"eV_against_the_top_on_the_structures_mesh": 0.0, "parting_Cu11–I12_Å": 4.36, "forming_Al1–I12_Å": 3.0, "bonded": "Al to 1 Cu; Cl to 1 Al; Cu to 2 Al and 2 Cu; I to 1 Al"}}, "at_the_top": {"bonds_to_the_slab_Å": {"Al1–Cu(s)": [2.49], "Cl10–Al(s)": [2.2], "Cu11–Al(s)": [2.35, 2.37], "Cu11–Cu(s)": [2.55, 2.56], "I12–Al(s)": [2.67]}, "own_bonds_Å": {"Al1–C2": 1.98, "Al1–C6": 1.98, "Al1–I12": 3.0}, "bader_charge_e": -1.56, "bader_charges_e": {"Al1": 2.05, "C2": -0.71, "C6": -0.71, "Cl10": -0.84, "Cu11": -0.59, "I12": -0.72}, "work_function_eV": {"clean": 4.09, "with_it": 4.58}, "d_band_centre_of_the_bonded_atoms_when_clean_eV": -3.45, "largest_move_of_a_slab_atom_Å": 0.36, "wavenumbers_cm-1": "22 31 39 44 72 75 81 93 110 115 118 133 143 158 162 177 208 277 527 581 636 654 666 686 1157 1163 1388 1395 1397 1398 2906 2917 2971 2989 3000 3002", "structure_Å": "Al1 0.00 0.00 2.44; C2 -1.82 -0.19 3.21; H3 -2.38 0.75 3.15; H4 -1.75 -0.48 4.28; H5 -2.40 -0.98 2.71; C6 1.64 0.60 3.37; H7 2.48 -0.11 3.23; H8 1.45 0.68 4.45; H9 1.96 1.59 3.01; Cl10 -0.58 3.09 2.29; Cu11 -3.05 -5.14 1.65; I12 0.57 -2.93 2.68; Cu(s) 0.03 0.09 -0.05; Al(s) -0.95 2.41 0.24; Al(s) -3.88 -6.50 -0.11; Cu(s) -4.73 -4.10 0.02; Cu(s) -1.35 -6.11 0.01; Al(s) -2.15 -3.63 0.09; Al(s) 1.00 -2.23 0.13"}}, "notes": ["Past the top further bonds part, to give Al(CH3)2I* + Cu* + Cl*, so the path doesn't end at the equation's products, and any backward rate follows only from detailed balance."], "run_times": ["a search for a fragment's poses with the learned potential PET-MAD (125 atoms): 1,833 s on 16 vCPUs (Intel Xeon).", "a search for a step's saddles with the learned potential PET-MAD (127 atoms): 3,547 s on 16 vCPUs (Intel Xeon).", "rev-vdW-DF2 search for a saddle and its ends in our DFT code, with the learned potential PET-MAD choosing the steps (127 atoms): 2,498 s on 16 vCPUs (Intel Xeon).", "rev-vdW-DF2 relaxation of a slab in our DFT code (115 atoms): 109 s on 16 vCPUs (Intel Xeon).", "rev-vdW-DF2 single point on a slab in our DFT code, with a search for lower electronic states, 3 runs (115 to 127 atoms): 36 to 605 s each on 16 vCPUs (AMD EPYC).", "r²SCAN+rVV10 single point on a slab in our DFT code, with a search for lower electronic states, 2 runs (115 to 127 atoms): 228 to 289 s each on 16 vCPUs (AMD EPYC).", "optB88-vdW single point on a slab in our DFT code, with a search for lower electronic states, 2 runs (115 to 127 atoms): 135 to 170 s each on 16 vCPUs (Intel Xeon).", "RPBE single point on a slab in our DFT code, with a search for lower electronic states, 2 runs (115 to 127 atoms): 81 to 85 s each on 16 vCPUs (AMD EPYC, Intel Xeon).", "rev-vdW-DF2 force constants of an adsorbate by finite differences in our DFT code, 2 runs (127 atoms): 839 to 1,183 s each on 16 vCPUs (AMD EPYC, Intel Xeon)."]}